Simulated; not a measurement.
{"formula": "In8As7P", "space_group": "F-43m", "property": "phonon-limited carrier mobility", "of": {"carriers": "electrons"}, "method": {"name": "An attempt at the Boltzmann equation with all phonons and electron–phonon matrix elements in PBEsol at the structure given", "program": "ABINIT 10.8.3"}, "caution": "Some of these results are doubtful; see the notes after them.", "structure": {"cell": {"a": 12.114}, "sites": [["In", "16e", 0.1251, 0.1251, 0.1251], ["In", "16e", 0.6228, 0.6228, 0.6228], ["As", "4a", 0, 0, 0], ["As", "24g", 0.5004, 0.25, 0.25], ["P", "4b", 0.5, 0.5, 0.5]], "relaxed_in": "r²SCAN+rVV10", "starting_structure": "an ordered model of a disordered alloy, made by putting other elements into a structure from the Materials Project or the Crystallography Open Database and relaxing it with the learned potential PET-OMat"}, "values": {"drift_mobility_300K_cm2_per_V_s": null}, "ground_state": {"method": "r²SCAN+rVV10", "program": "our DFT code", "energy_above_hull_meV_per_atom": 2, "magnetic_order": "none"}, "notes_on_the_results": {"notes": ["No value is given, since we calculate the scattering in PBEsol, in which this crystal's valence and conduction bands overlap or lie under 0.1 eV apart, or else meet once spin–orbit coupling is added.", "The remaining notes are on the crystal's structure and ground state.", "In r²SCAN+rVV10, a gap as narrow as this crystal's is often half the real one, or less."], "on_the_method": {"known_error": "It leaves out defects, dopants, polarons and two-phonon scattering, and our tests, in which ten mobilities came out 0.7 to 3.2 times those measured, had no run that failed a check, as this one did."}}, "run_times": {"this_property": ["ABINIT, PBEsol search for band valleys with its ground state (16 atoms): 9.1 min on 32 vCPUs (Intel Xeon)."]}}